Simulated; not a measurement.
{"formula": "BaCa3Pt", "space_group": "Pm-3m", "property": "optical response and colour of a metal", "method": {"name": "r²SCAN", "program": "dft", "known_error": "In our tests on 21 metals, its reflectance near 633 nm missed the measured one by 4 percentage points in the median, but by 19 to 28 in copper, TiN and AuAl₂, and in an earlier test by 38 in VN."}, "notes": ["The spectrum is that of independent particles, without local fields or spin–orbit coupling. The free electrons' damping isn't calculated, but taken as 0.1 eV. The transitions between bands are smeared by 0.1 eV, and their lifetimes, which would smooth peaks and dips, are left out.", "A reflectance is a flat surface's at normal incidence, and the colour is that of its mirror reflection in daylight. They and ε are means over polarisations. The film is free-standing and has that mean ε, and the sunlight is AM1.5G. The sphere is far smaller than the wavelength, and a value for a range is a mean over photon energy. The dip is the lowest clear local minimum from 390 to 750 nm, and its place is only rough.", "These are the figures of the magnetic order that is given, and can change much with that order. The plasma energy and colour can be far off if the moments are false.", "The lowest plasmon is taken as the first energy at which ε₁ rises through zero with an ε₂ under 2, or under 5 if that zero is sharp. The strongest peak of energy loss can lie far higher.", "The remaining notes are on the crystal's structure and ground state.", "r²SCAN can give a metal moments that are too large, or that the real one lacks, and can choose the wrong order."], "structure": {"cell": {"a": 5.76}, "sites": [["Ba", "1a", 0, 0, 0], ["Ca", "3c", 0, 0.5, 0.5], ["Pt", "1b", 0.5, 0.5, 0.5]], "relaxed_in": "r²SCAN", "starting_structure": "a calculated one from the Alexandria database"}, "values": {"unscreened_plasma_energy_of_free_electrons_eV": 2.67, "lowest_plasmon_eV": 7.12, "interband_onset_eV": null, "reflectance_percent": {"450 nm": 48, "550 nm": 46, "633 nm": 53, "650 nm": 54}, "permittivity_at_633_nm": {"ε1": -4.1, "ε2": 9.9}, "dip_in_reflectance": {"wavelength_nm": 520, "reflectance_percent": 38}, "interband_ε2": {"0.5 eV": 27, "0.75 eV": 23, "1 eV": 18, "1.25 eV": 18, "1.5 eV": 20, "2 eV": 9.6, "3 eV": 4.9, "5 eV": 3.1}, "plasmonic_quality_−ε1/ε2_at_633_nm": 0.41, "colour_CIELAB": {"L*": 74, "a*": 10, "b*": 1, "C*": 10}, "sunlight_absorbed_by_an_opaque_piece_percent": 49, "daylight_through_a_10_nm_film_percent": 48, "absorption_of_a_small_sphere_in_water_um2_per_um3": {"400 to 700 nm": 35, "700 to 1350 nm": 7.7}, "mean_interband_ε2_from_800_to_2500_nm": 21}, "ground_state": {"method": "r²SCAN", "program": "dft", "energy_above_hull_meV_per_atom": 32, "magnetic_order": "ferromagnetic"}, "notes_on_the_results": {"notes": ["The mean ε₁ first rises through zero at 1.00 eV, but with an ε₂ of 18 that is too damped to count as a plasmon. The lowest zero that is sharp, or has little loss, is the plasmon at 7.12 eV.", "Up to 8 eV, the mean ε₂ of the transitions between bands has local peaks of 21 at 1.4 eV, 3.1 at 5.0 eV, 3.8 at 5.8 eV and 2.4 at 7.8 eV. It is already over 1 at 0.3 eV, the lowest energy that is looked at, so no onset is given. A clear window, in which it stays under 1 just above the plasmon, is looked for only where the plasmon lies under 5 eV.", "Between 0.5 and 5 eV, a small sphere of it in water absorbs with its most prominent peak at 3.95 eV, where its cross-section for each volume is 108 μm² per μm³ and ε is −1.8 + 2.9i. The sphere's plasmon needs ε₁ near −3.5 and a small ε₂."]}, "run_times": {"this_property": ["r²SCAN single point with independent-particle optics (5 atoms, 500 k-points, 106 bands, k·p interpolation between the k-points, spin-polarised): 99 s on 4 vCPUs (Intel Xeon)."]}}